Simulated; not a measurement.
{"formula": "Ca3CoRhO6", "space_group": "C2/c", "property": "band gap", "method": {"name": "HSE06, without phonons or spin–orbit coupling", "program": "dft", "known_error": "In our tests on 44 magnetic insulators of 3d metals, HSE06 missed the measured gap, mostly an edge of absorption, by 0.7 eV on average, and was usually too wide."}, "notes": ["Whether the gap is direct is judged in the zone of the magnetic cell, which is twice as large as the crystal's primitive cell and folds its bands.", "An atomic sphere holds only a third to three quarters of a 4d or 5d ion's spin.", "The remaining notes are on the crystal's structure and ground state.", "r²SCAN+U can choose the wrong magnetic order, or give one to a crystal that really has none."], "caution": "Some of these results are doubtful; see the notes after them.", "structure": {"cell": {"a": 8.868, "b": 9.148, "c": 6.443, "beta": 92.6}, "sites": [["Ca", "4e", 0, 0.1182, 0.25], ["Ca", "8f", 0.1812, 0.4345, 0.3879], ["Co", "4e", 0, 0.7602, 0.25], ["Rh", "4c", 0.25, 0.25, 0], ["O", "8f", 0.0602, 0.3538, 0.0512], ["O", "8f", 0.1229, 0.0784, 0.9117], ["O", "8f", 0.222, 0.3139, 0.7037]], "relaxed_in": "r²SCAN+U (U = 2.3 eV on Co)", "starting_structure": "a calculated one from the Materials Project"}, "values": {"band_gap_eV": 1.53, "gap_type": "direct", "least_direct_gap_eV": 1.53, "sizes_of_the_largest_moments_within_atomic_spheres_μB": {"Co": 2.69, "Rh": 0.53, "O": 0.1}}, "measured": ["Measured on Ca3CoRhO6 (R-3c): ordered moment 3.7 μB (for Co, along c, ordered trigonal prismatic Co site, neutron diffraction)."], "ground_state": {"method": "r²SCAN+U", "program": "dft", "energy_above_hull_meV_per_atom": 20, "band_gap_eV": 0.24, "magnetic_order": "antiferromagnetic"}, "notes_on_the_results": {"notes": ["HSE06 can hold up moments and open a false gap in a compound of a 4d or 5d metal that is really a metal, as many ruthenates and molybdates are.", "The remaining notes are on the crystal's structure and ground state.", "The ground state leaves out spin–orbit coupling, which is strong on Rh, and can change or remove the moments, and with them the order and any gap."]}, "run_times": {"this_property": ["HSE06 single point with band energies, 2 runs (44 atoms, 16 k-points, spin-polarised): 1.9 min (bands at 5 k-points) and 1.9 min (bands at 6 k-points) on 32 vCPUs (AMD EPYC)."]}}